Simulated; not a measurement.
{"formula": "Bi2Se2S", "space_group": "Immm", "property": "lattice thermal conductivity", "of": {"temperature_K": 300}, "method": {"name": "harmonic phonons by finite displacements in r²SCAN+rVV10", "program": "Our DFT code for the forces and phonopy 4.13 for the interpolation, with our own scripts for the force constants and sums", "known_error": "In our tests of r²SCAN, 11 of 136 crystals with a measured structure had an imaginary mode, and in 7 crystals whose lowest mode was at 20i to 73i cm⁻¹, VASP's lay within 9 cm⁻¹ of it."}, "notes": ["The vibrations are calculated without spin–orbit coupling, which can shift them with such heavy atoms.", "The remaining notes are on the crystal's structure and ground state.", "Without spin–orbit coupling, the gap in r²SCAN+rVV10 of a compound of Pb, Bi or Po can be far wider than the real one, as it is in PbTe and Bi₂Te₃.", "With spin–orbit coupling a gap in r²SCAN+rVV10 is usually too narrow, so it needn't be nearer the real one than the gap without."], "caution": "Some of these results are doubtful; see the notes after them.", "values": {"conductivity_W_per_m_K": null}, "structure": {"cell": {"a": 4.053, "b": 5.861, "c": 12.232}, "sites": [["Bi", "4i", 0, 0, 0.1607], ["Se", "4j", 0.5, 0, 0.3312], ["S", "2b", 0, 0.5, 0.5]], "relaxed_in": "r²SCAN+rVV10", "starting_structure": "a calculated one from the Open Quantum Materials Database"}, "ground_state": {"method": "r²SCAN+rVV10", "program": "our DFT code", "energy_above_hull_meV_per_atom": 77, "magnetic_order": "none"}, "notes_on_the_results": {"notes": ["No conductivity was calculated, since the Boltzmann equation needs every phonon to be real.", "There are imaginary modes at 1 of the 5 wavevectors that were calculated. The lowest calculated mode is 30i cm⁻¹ at Γ. It has 54% of its kinetic energy on Se, 31% on Bi and 15% on S, and moves the atoms mostly along a. S moves furthest. So the crystal would distort at 0 K, unless zero-point motion prevents it. Heat can make such a structure stable, which harmonic phonons can't show.", "The remaining notes are on the crystal's structure and ground state.", "The crystal's relaxation began in space group Pnnm with 10 atoms in the primitive cell, and ended within 0.03 Å of the higher symmetry of space group Immm.", "The crystal lies 77 meV per atom above another structure of this formula, one built by analogy with a form of Bi₂Te₂S, in space group R-3m."]}, "run_times": {"this_property": ["Our DFT code, r²SCAN+rVV10 single point (5 atoms, 384 k-points): 14 s on 4 vCPUs (AMD EPYC).", "Our DFT code, r²SCAN+rVV10 single point, 26 runs: from 9 s (5 atoms, 384 k-points) to 24 s (10 atoms, 192 k-points) on 16 vCPUs (AMD EPYC), summing to 7.9 min.", "Our DFT code, r²SCAN DFPT permittivity and Born charges with their ground state (5 atoms, 243 k-points, 576-point k-mesh for the density and further k-points of its own for the field's response): 1.8 min on 16 vCPUs (AMD EPYC).", "phonopy, phonon spectrum and thermal properties from given force constants (5 atoms): 2 s on 4 vCPUs (AMD EPYC).", "phonopy, phonon density of states from given force constants (5 atoms): 2 s on 4 vCPUs (AMD EPYC).", "Together these used 2.6 vCPU-hours."]}}